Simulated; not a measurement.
{"material": "amorphous SiO₂/largely crystalline HfO₂ with an oxide layer of 50% Ga and 50% Zr", "family": "dipole layers between amorphous silica and largely crystalline hafnia", "design": {"dopant": "Zr", "codopant": "Ga", "share": 50}, "added_cations_1e14_per_cm2": {"Ga": 3.63, "Zr": 3.63}, "method": "Learned potentials made this structure. NEP89 quenched the two films, and PET-MAD relaxed them, and then, with every mass set to 25 u, melted the middle of the stack at 5000 K, held it at 3200 K for 4.5 ps, cooled it to 1400 K in 9 ps and then to 100 K, and relaxed it. r²SCAN at 500 eV (PAW, Γ point, dipole correction) then relaxed it for up to 12 steps, towards 0.12 eV/Å. Atoms tagged 0 stayed where the potentials put them, and those tagged 2 moved as one body. The undoped stacks' and crystalline oxides' values were calculated beforehand in the DFT code, with the same PAW files. A threshold shift is the vacuum step of a blank, which is the same stack with a layer of HfO₂, less this stack's.", "check_against_measurements": "This method missed its check: for six elements, differences between mean shifts were 0.32 V off, where 0.25 was allowed and predicting no change gives 0.44. That supports a large change's direction, and not its size. The other quantities are unchecked. No measured shift was compared for Ga. No measured shift was compared for Zr.", "limits": "There is no silicon channel, gate metal or fixed charge, and the layer was put at the interface by hand. The potentials have no explicit long-range electrostatics. PET-MAD's energies favour large dipoles more than r²SCAN's do, so it probably exaggerates differences between layers. The slab's free faces can set its gap. The melt's height is fixed by an assumed volume for each oxide, which the added thickness mostly repeats.", "note": "This is one small glass. Its step scatters from glass to glass by 0.6 to 1.2 V, depending on the layer, so only the mean of many is a prediction. A state's shares are as the DFT code divides it among the atoms, and another division would give other shares.", "zero_of_the_shifts": "The blank only adds HfO₂ to HfO₂, which should shift nothing, yet its vacuum step lies 0.26 ± 0.05 V from that of the stack with no layer, for an unknown cause. So the zero of these shifts is unsure by about that much, and those from the blank were mostly more negative than the measured ones.", "threshold_shift_of_all_cells_V": {"mean": 0.006, "standard_error": 0.062, "cells": 125, "mean_from_the_stack_with_no_layer": 0.278}, "r2SCAN": {"vacuum_step_hafnia_less_silica_eV": -1.243, "slab_gap_eV": 3.898, "highest_filled_state_shares": {"O": 0.96, "Si": 0.0, "Hf": 0.04, "Ga": 0.0, "Zr": 0.0}, "lowest_empty_state_shares": {"O": 0.5, "Si": 0.04, "Hf": 0.16, "Ga": 0.24, "Zr": 0.05}, "threshold_shift_V": 0.217, "largest_force_left_eV_per_angstrom": 0.115, "dopants": {"Ga": {"effective_coordination_number": 3.73, "oxygen_bond_angstrom": 1.834, "share_of_its_oxygens_on_Si": 0.27, "share_of_its_oxygens_on_Hf": 0.73}, "Zr": {"effective_coordination_number": 5.03, "oxygen_bond_angstrom": 2.076, "share_of_its_oxygens_on_Si": 0.0, "share_of_its_oxygens_on_Hf": 1.0}}, "Si_O_Si_bridges": 43, "oxygens_on_one_Si": 10, "O_O_bonds": 0}, "structure_from_the_learned_potentials": {"cell_angstrom": [10.5, 10.5, 29.0], "elements": "O Si O Si O O O O O O Si O Si O O O O Si O Si O O O Si O O Si O O O O Si Si Si O O Si O Si O O O O O O O Si Si Si O Si O Si Si O Si O O O O Si O Si Si O O O O O O Si O O Hf O O O O O O O Hf O O Hf O O Hf Hf Hf Hf O O O O O Hf O O O O O Hf O Hf Hf Hf O Hf O Hf Hf O O O Hf O Hf Hf O O O O Hf O O O O O O Hf O O Hf O O Hf O O Hf Hf O O O Ga O O Ga O O Zr Zr O Ga O Zr O O O O O O Zr O Ga O", "tags": "1000110001011011010110111001100111110001110011100010011110000100000001001121121222111222111222112121122121211221121121122122122221122211211222111111111111111111111111", "positions_angstrom": [[1.179, 3.205, 10.338], [8.499, 0.38, 6.487], [6.005, 5.307, 8.079], [9.253, 5.872, 7.022], [6.024, 1.864, 12.004], [6.925, 3.553, 10.005], [2.183, 1.842, 8.268], [8.112, 10.235, 7.93], [0.698, 2.908, 6.347], [5.915, 9.18, 9.486], [9.8, 2.844, 7.194], [0.446, 6.559, 10.124], [0.972, 1.893, 9.393], [5.594, 0.103, 7.46], [3.002, 3.397, 12.165], [8.589, 1.894, 11.332], [1.512, 9.627, 7.936], [4.807, 8.415, 10.402], [10.091, 1.973, 8.531], [9.585, 7.342, 9.776], [4.442, 4.122, 9.946], [7.318, 10.379, 5.475], [6.773, 1.054, 9.672], [4.072, 4.518, 11.486], [4.335, 9.18, 11.756], [7.854, 5.862, 6.19], [1.434, 7.113, 6.173], [9.702, 9.97, 12.312], [3.278, 8.196, 9.75], [1.994, 0.681, 5.907], [9.397, 4.352, 7.56], [0.216, 9.81, 11.091], [9.122, 2.465, 12.754], [1.324, 3.53, 11.934], [10.006, 9.393, 14.843], [5.706, 7.146, 10.908], [5.011, 2.874, 6.272], [5.503, 6.865, 5.972], [4.252, 7.87, 5.98], [8.373, 7.001, 10.788], [1.614, 9.109, 11.675], [0.827, 0.646, 10.395], [9.069, 6.907, 8.285], [4.816, 9.271, 5.264], [10.007, 8.911, 9.932], [2.719, 8.833, 13.94], [6.83, 4.638, 13.223], [2.5, 8.381, 8.328], [2.096, 2.129, 6.663], [8.59, 2.023, 6.464], [2.97, 9.581, 12.522], [5.71, 4.23, 5.691], [5.738, 3.947, 8.955], [7.107, 7.316, 11.749], [7.104, 6.186, 12.925], [7.069, 2.121, 10.798], [0.903, 5.008, 12.385], [1.685, 7.072, 7.792], [0.053, 6.23, 6.054], [9.991, 10.393, 6.181], [1.025, 9.971, 6.406], [5.361, 4.322, 12.48], [6.66, 10.376, 8.642], [6.28, 5.552, 6.478], [3.852, 8.416, 7.446], [5.303, 1.534, 5.39], [3.381, 3.003, 6.238], [5.571, 2.79, 7.816], [1.128, 8.597, 5.578], [0.25, 2.607, 12.739], [5.718, 0.02, 5.837], [2.946, 6.941, 5.487], [8.934, 2.54, 16.809], [8.281, 9.786, 13.76], [6.393, 9.215, 21.916], [6.274, 2.554, 17.264], [10.243, 7.882, 18.651], [6.39, 3.968, 21.918], [0.898, 3.292, 15.959], [8.143, 3.642, 23.729], [8.143, 8.894, 23.729], [4.641, 5.083, 22.211], [4.62, 5.352, 19.955], [1.308, 10.416, 20.023], [1.196, 9.27, 18.36], [9.892, 9.217, 21.913], [1.149, 1.2, 23.676], [8.141, 10.331, 22.203], [0.669, 5.283, 16.322], [2.737, 1.331, 19.665], [9.843, 1.117, 15.89], [9.895, 1.242, 21.722], [4.643, 1.2, 23.676], [2.889, 3.97, 21.918], [4.541, 0.177, 20.076], [1.663, 8.595, 16.448], [4.643, 10.33, 22.204], [8.195, 5.458, 19.989], [1.14, 3.64, 23.736], [4.023, 2.716, 15.197], [5.613, 8.104, 19.474], [6.392, 6.493, 21.727], [2.891, 7.746, 23.308], [9.864, 4.859, 18.03], [2.891, 2.493, 23.303], [5.338, 4.172, 16.32], [9.892, 2.496, 23.304], [5.834, 0.723, 14.639], [10.097, 6.122, 19.549], [1.138, 8.893, 23.73], [1.142, 5.081, 22.211], [9.055, 8.381, 16.609], [8.088, 10.499, 15.954], [2.894, 1.246, 21.716], [7.724, 2.533, 19.639], [2.927, 4.527, 19.14], [4.638, 3.64, 23.732], [5.959, 1.692, 19.462], [4.67, 1.79, 13.461], [9.895, 3.965, 21.917], [8.135, 1.203, 23.673], [1.202, 5.122, 20.138], [1.148, 6.453, 23.68], [1.141, 10.333, 22.203], [4.779, 8.658, 16.552], [2.896, 6.496, 21.724], [2.89, 9.221, 21.921], [9.892, 6.492, 21.726], [8.144, 6.452, 23.682], [5.011, 6.202, 16.052], [4.577, 9.354, 18.437], [6.39, 1.243, 21.717], [4.643, 8.89, 23.729], [6.393, 7.744, 23.308], [3.574, 4.032, 17.277], [6.094, 0.225, 18.031], [9.892, 7.748, 23.305], [1.845, 2.78, 18.646], [4.294, 2.753, 19.588], [6.39, 2.495, 23.301], [8.144, 5.082, 22.209], [4.642, 6.45, 23.686], [2.937, 0.437, 17.84], [2.121, 6.082, 15.251], [1.624, 6.321, 11.391], [7.228, 8.775, 12.419], [9.86, 6.712, 16.005], [1.368, 9.524, 14.919], [3.369, 5.969, 11.49], [1.397, 0.823, 15.443], [3.12, 7.146, 16.536], [2.478, 2.282, 16.528], [6.528, 4.962, 17.868], [6.535, 0.908, 16.332], [7.609, 8.207, 15.061], [8.138, 3.716, 18.154], [10.192, 10.203, 17.368], [3.181, 0.657, 12.861], [7.463, 7.54, 17.614], [8.206, 3.817, 12.885], [2.932, 8.194, 18.55], [1.948, 5.886, 17.816], [6.341, 6.336, 19.461], [8.86, 1.417, 13.989], [6.264, 7.589, 16.152], [6.509, 4.198, 14.732]]}, "structure_after_r2SCAN": {"cell_angstrom": [10.5, 10.5, 29.0], "elements": "O Si O Si O O O O O O Si O Si O O O O Si O Si O O O Si O O Si O O O O Si Si Si O O Si O Si O O O O O O O Si Si Si O Si O Si Si O Si O O O O Si O Si Si O O O O O O Si O O Hf O O O O O O O Hf O O Hf O O Hf Hf Hf Hf O O O O O Hf O O O O O Hf O Hf Hf Hf O Hf O Hf Hf O O O Hf O Hf Hf O O O O Hf O O O O O O Hf O O Hf O O Hf O O Hf Hf O O O Ga O O Ga O O Zr Zr O Ga O Zr O O O O O O Zr O Ga O", "tags": "1000110001011011010110111001100111110001110011100010011110000100000001001121121222111222111222112121122121211221121121122122122221122211211222111111111111111111111111", "positions_angstrom": [[1.19, 3.233, 10.319], [8.499, 0.38, 6.487], [6.005, 5.307, 8.079], [9.253, 5.872, 7.022], [6.049, 1.918, 11.975], [6.941, 3.577, 9.979], [2.183, 1.842, 8.268], [8.112, 10.235, 7.93], [0.698, 2.908, 6.347], [5.896, 9.2, 9.491], [9.8, 2.844, 7.194], [0.446, 6.583, 10.116], [0.977, 1.911, 9.389], [5.594, 0.103, 7.46], [3.015, 3.442, 12.148], [8.615, 1.964, 11.284], [1.512, 9.627, 7.936], [4.796, 8.426, 10.405], [10.091, 1.973, 8.531], [9.589, 7.369, 9.765], [4.441, 4.131, 9.934], [7.318, 10.379, 5.475], [6.79, 1.062, 9.663], [4.082, 4.562, 11.462], [4.317, 9.178, 11.763], [7.854, 5.862, 6.19], [1.434, 7.113, 6.173], [9.677, 10.048, 12.262], [3.267, 8.197, 9.753], [1.994, 0.681, 5.907], [9.397, 4.352, 7.56], [0.215, 9.843, 11.074], [9.125, 2.555, 12.701], [1.336, 3.578, 11.909], [9.95, 9.539, 14.784], [5.706, 7.163, 10.893], [5.011, 2.874, 6.272], [5.503, 6.865, 5.972], [4.252, 7.87, 5.98], [8.373, 7.055, 10.775], [1.6, 9.128, 11.692], [0.861, 0.663, 10.388], [9.069, 6.907, 8.285], [4.816, 9.271, 5.264], [10.028, 8.934, 9.909], [2.715, 8.952, 13.966], [6.847, 4.716, 13.185], [2.5, 8.381, 8.328], [2.096, 2.129, 6.663], [8.59, 2.023, 6.464], [2.966, 9.632, 12.514], [5.71, 4.23, 5.691], [5.738, 3.947, 8.955], [7.106, 7.382, 11.726], [7.11, 6.27, 12.916], [7.089, 2.149, 10.766], [0.924, 5.057, 12.359], [1.685, 7.072, 7.792], [0.053, 6.23, 6.054], [9.991, 10.393, 6.181], [1.025, 9.971, 6.406], [5.382, 4.381, 12.44], [6.66, 10.376, 8.642], [6.28, 5.552, 6.478], [3.852, 8.416, 7.446], [5.303, 1.534, 5.39], [3.381, 3.003, 6.238], [5.571, 2.79, 7.816], [1.128, 8.597, 5.578], [0.254, 2.666, 12.717], [5.718, 0.02, 5.837], [2.946, 6.941, 5.487], [8.884, 2.674, 16.746], [8.225, 9.904, 13.7], [6.317, 9.42, 21.807], [6.224, 2.73, 17.164], [10.189, 8.04, 18.56], [6.314, 4.173, 21.809], [0.855, 3.463, 15.855], [8.067, 3.847, 23.62], [8.066, 9.098, 23.62], [4.564, 5.287, 22.102], [4.545, 5.562, 19.831], [1.246, 10.605, 19.924], [1.143, 9.43, 18.288], [9.815, 9.421, 21.804], [1.073, 1.405, 23.567], [8.065, 10.536, 22.094], [0.63, 5.452, 16.216], [2.674, 1.516, 19.558], [9.792, 1.253, 15.83], [9.818, 1.446, 21.613], [4.567, 1.405, 23.566], [2.813, 4.174, 21.809], [4.466, 0.364, 19.973], [1.56, 8.746, 16.373], [4.567, 10.535, 22.095], [8.116, 5.631, 19.889], [1.064, 3.845, 23.627], [3.983, 2.845, 15.101], [5.552, 8.297, 19.38], [6.316, 6.697, 21.617], [2.815, 7.951, 23.199], [9.802, 5.042, 17.918], [2.815, 2.698, 23.194], [5.272, 4.338, 16.227], [9.816, 2.7, 23.195], [5.805, 0.853, 14.579], [10.011, 6.286, 19.447], [1.061, 9.098, 23.621], [1.066, 5.285, 22.102], [9.027, 8.525, 16.545], [8.04, 10.634, 15.899], [2.818, 1.451, 21.607], [7.65, 2.746, 19.543], [2.858, 4.717, 19.029], [4.561, 3.845, 23.623], [5.897, 1.887, 19.387], [4.647, 1.9, 13.391], [9.819, 4.17, 21.808], [8.058, 1.408, 23.564], [1.131, 5.317, 20.022], [1.072, 6.657, 23.571], [1.064, 10.537, 22.094], [4.745, 8.825, 16.456], [2.82, 6.701, 21.615], [2.814, 9.425, 21.812], [9.815, 6.697, 21.617], [8.067, 6.657, 23.572], [4.955, 6.36, 15.927], [4.53, 9.537, 18.33], [6.314, 1.447, 21.608], [4.567, 9.094, 23.62], [6.316, 7.949, 23.199], [3.516, 4.179, 17.17], [6.052, 0.412, 17.963], [9.816, 7.953, 23.196], [1.783, 2.969, 18.55], [4.235, 2.947, 19.49], [6.314, 2.7, 23.192], [8.068, 5.287, 22.1], [4.566, 6.654, 23.576], [2.887, 0.626, 17.734], [2.074, 6.244, 15.126], [1.641, 6.37, 11.367], [7.199, 8.858, 12.353], [9.818, 6.87, 15.899], [1.304, 9.688, 14.847], [3.381, 6.008, 11.468], [1.337, 0.978, 15.354], [3.064, 7.347, 16.383], [2.428, 2.449, 16.434], [6.448, 5.131, 17.768], [6.514, 1.077, 16.266], [7.575, 8.352, 14.992], [8.077, 3.893, 18.039], [10.142, 10.361, 17.301], [3.193, 0.719, 12.787], [7.41, 7.68, 17.538], [8.227, 3.917, 12.822], [2.889, 8.383, 18.434], [1.925, 6.065, 17.684], [6.278, 6.529, 19.345], [8.808, 1.527, 13.928], [6.222, 7.737, 16.065], [6.519, 4.278, 14.688]]}, "run_times": ["melt and quench of 2 cells with the learned potential PET-MAD, 64 runs (166 atoms): 2,154 to 4,766 s each on 4 vCPUs (AMD EPYC, Intel Xeon).", "r²SCAN relaxation, 128 runs (166 atoms): 99 to 749 s each on 16 vCPUs (AMD EPYC, Intel Xeon).", "HSE06 single point, 4 runs (166 atoms): 464 to 892 s each on 16 vCPUs (AMD EPYC, Intel Xeon)."]}